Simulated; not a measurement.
{"film": "amorphous In–Ga–Zn oxide (In:Ga:Zn = 3:1:1)", "defect": "one added H", "method": "Plane-wave PAW DFT in VASP 6.6.1, with the potentials In_d, Ga_d_GW, Zn, O and H, at 450 eV, in a periodic amorphous cell of about 72 metal atoms, made self-consistent at the one k-point (¼, ¼, ¼). Each run begins with a rough one in PBEsol, which in a charged cell gives a BRMIX warning, as it starts from neutral atoms. Every run is a single point at a structure that r²SCAN relaxed in our DFT code, in a cell that a learned potential had quenched. A defect's structure is a minimum from a search about one site. It needn't be the lowest there, nor its charge the stable one. The cell has one defect for about 100 O, and a uniform background cancels any charge. Its O are matched to the perfect film's by the least movement, which also names any vacant site, and a distance from the defect is from the nearest of that site and its H. r²SCAN and LAK are meta-GGAs, and HSE06 is a screened hybrid. A shift is a core electron's binding energy, as XPS sees it, less its element's mean in the perfect cell. An initial-state shift has no hole, and is that of the depth of r²SCAN's 1s level, for the metals too. A shift with the hole comes from the cost in total energy of taking an electron from one atom's O 1s, In 3d, Ga 2p or Zn 2p shell and out of the cell, while the valence electrons relax, without spin, and the atoms and the other core electrons are held. That cost less the 1s level's depth is set against its mean over eight O, or two atoms of that metal, drawn at random from the perfect cell, and the difference is added to the initial-state shift. A defect's cell is aligned with the perfect one on the levels of the half of the atoms that lie furthest from the defect. The atoms described are any hydroxyl's O, the nearest metal to any H on metal and, where electrons are trapped, the nearby metal or pair of metals whose spheres gain most s electrons in r²SCAN. Beside an H, those must also match the metals that hold the electrons in our DFT code. If that leaves no O or no metal, the most changed one is added, which is that within 4 Å whose 1s level the defect moves most, up or down. In, Ga and Zn count as bonded to O within 2.65, 2.35 and 2.5 Å, and to H within 2.45, 2.2 and 2.25, and H to O within 1.3.", "film's_making": "The film is modelled by 8 cubic, periodic and stoichiometric cells of 168 atoms, with no surface and no hydrogen of their own. A learned potential cooled each from a melt, at 10 K/ps from 1,900 to 700 K, at no pressure. r²SCAN relaxed the cells to zero pressure, though a cube keeps a shear stress of about 1 GPa, and aged them: it put a vacancy (neutral, and +2) or a proton at each O, or a hydride beside each metal atom, relaxed, undid that and relaxed again, and kept any form that was over 0.04 eV lower with no O–O or metal–metal bond. A wider search can still find lower ones. A sputtered or ALD film isn't made so, and its structure may differ.", "known_errors": "An initial-state shift can have the wrong sign beside a defect: in our first 450 or so defects, r²SCAN's hole added 0.4 to 1.0 eV at a hydroxyl, and took 0.3 to 1.0 eV from a metal with trapped electrons, 0.2 ± 0.1 from a hydride's metal and 0.1 ± 0.2 from an O beside a vacancy. Beside a charged defect that was alone, with no free carriers, the shifts would be roughly 0.2 eV higher for each positive charge and lower for each negative one, which can be 100% of them, and that isn't added. The few drawn atoms leave the zero of the shifts with a hole unsure by about 0.04 eV, or 8% of a shift of 0.5 eV. In five defects' cells, a cutoff of 600 eV or four k-points moved r²SCAN's shifts by at most 0.01 eV, or 2% of their mean size. Between gases, such shifts were within about 5% of those of PySCF with all electrons, though each metal had only two or three gases. No larger cell was tried, and no second code has repeated a film.", "lab_check": "Against hydroxyls' measured O 1s shifts in eight crystalline hydroxides and oxyhydroxides, r²SCAN's were 14% (0.16 eV) off on average, mostly too small, which passes our bar of 25%. LAK's and HSE06's were 12% off. In amorphous InGaZnO₄, ZnGa₂O₄ and ZnAl₂O₄, seven separations of O 1s from a metal's line, less the same in that metal's own oxide, were 92% (0.23 eV) off in r²SCAN, which misses that bar, though the sources themselves scatter by 0.1 to 0.3 eV. The shifts of metal–metal bonds in GaSe and InSe had the right sign and were 33% too small, but are too few for a test. No shift at a vacancy or a hydride was checked.", "series": "XPS shifts: added H atoms in amorphous In–Ga–Zn oxide (In:Ga:Zn = 3:1:1)", "cell": {"name": "cell 8, site 108", "atoms_with_no_defect": "In42 Ga14 Zn14 O98", "side_Å": 12.97, "film's_density_g/cm³": 6.27}, "charge": "−1", "hydrogen_is": "a hydroxyl", "atoms_within_4_Å_of_the_defect_or_described_below,_by_their_numbers_in_this_cell,_xyz_in_Å": "H 168: 0.00 0.00 0.00; O 108: 0.11 -0.21 0.95; O 92: -0.81 0.06 -1.56; Zn 63: -1.01 -1.85 1.46; O 155: 0.50 2.66 -1.06; In 28: -2.77 -0.19 -0.85; In 38: -0.22 1.08 2.71; Ga 49: -0.73 1.89 -2.17; O 86: 1.81 -1.55 -1.79; O 122: 0.83 -2.81 0.98; In 16: 2.21 -1.34 1.69; O 150: 3.12 0.03 0.37; In 26: 0.23 -0.96 -3.01; O 78: -2.42 -2.12 0.06; O 72: 1.78 0.47 2.80; O 97: -1.68 -0.49 2.87; O 135: -1.21 2.65 1.79; In 22: 2.70 1.90 1.15; O 113: -2.61 1.84 -1.59; Zn 66: -0.52 3.65 0.34; In 25: 1.30 -3.35 -1.00; In 4: 3.60 -0.38 -1.58; O 127: 0.27 1.14 -3.78; O 74: -3.86 0.71 0.73; Zn 65: 1.84 4.15 1.99", "about_this_form": ["In r²SCAN this form's highest filled level lies over the conduction edge or within 0.3 eV of it, so in a larger cell the band may take its electrons.", "Its H is bonded as at charge +1, and metals nearby trap the two further electrons. Except in Ga-rich films with no In, such forms nearly always lie over their site's form at +1 in HSE06, even with the Fermi level at the conduction edge."], "atoms": [{"line": "O 1s of atom 108", "is": "a hydroxyl's O", "neighbours_(and_how_many_O_each_metal_has)": "Zn at 2.05 Å (5 O), In at 2.21 Å (5 O), In at 2.50 Å (7 O); H at 0.979 Å", "from_the_defect_Å": 0.98, "in_the_perfect_film": "Zn at 1.91 Å (4 O), Zn at 2.09 Å (4 O), In at 2.09 Å (5 O), In at 2.20 Å (5 O)", "moved_from_there_Å": 3.25, "initial-state_shift_in_r²SCAN_eV": -0.32, "of_which_the_change_from_the_perfect_film_eV": -0.49, "shift_with_the_hole_eV": {"r²SCAN": 0.35, "LAK": 0.45, "HSE06": 0.32}}, {"line": "In 3d of atom 22", "is": "a metal with a share of the trapped electrons", "neighbours": "O at 2.07, 2.24, 2.25 and 2.36 Å; nearest metal Zn at 2.56 Å", "from_the_defect_Å": 3.49, "in_the_perfect_film": "O at 2.03, 2.09, 2.09, 2.21 and 2.35 Å; nearest metal Zn at 3.01 Å", "moved_from_there_Å": 0.19, "s_electrons_gained_in_r²SCAN": 0.15, "initial-state_shift_in_r²SCAN_eV": 0.06, "of_which_the_change_from_the_perfect_film_eV": -0.08, "shift_with_the_hole_eV": {"r²SCAN": -0.57, "LAK": -0.62, "HSE06": -0.71}}, {"line": "Zn 2p of atom 65", "is": "a metal with a share of the trapped electrons", "neighbours": "O at 1.97, 2.00 and 2.04 Å; nearest metal In at 2.56 Å", "from_the_defect_Å": 4.96, "in_the_perfect_film": "O at 1.91, 1.93, 1.95 and 2.09 Å; nearest metal In at 2.81 Å", "moved_from_there_Å": 0.38, "s_electrons_gained_in_r²SCAN": 0.06, "initial-state_shift_in_r²SCAN_eV": 0.7, "of_which_the_change_from_the_perfect_film_eV": 0.47, "shift_with_the_hole_eV": {"r²SCAN": -0.07, "LAK": -0.17, "HSE06": -0.18}}], "other_atoms_within_4_Å": {"columns": "the atom (and its neighbours), its distance from the defect in Å, its initial-state shift in r²SCAN, and the change in that from the perfect film, in eV", "rows": ["O 92 (In2Ga) 1.76 0.00 0.10", "Zn 63 (5 O, was 4 O) 2.56 -0.29 -0.43", "O 155 (InGaZn) 2.90 -0.02 -0.02", "In 28 (5 O) 2.90 -0.01 0.09", "In 38 (5 O) 2.93 -0.03 -0.19", "Ga 49 (5 O) 2.97 0.17 0.02", "O 86 (In3) 2.98 -0.09 0.06", "O 122 (In2GaZn) 3.09 -0.08 -0.41", "In 16 (7 O, was 6 O) 3.09 0.17 0.20", "O 150 (In3) 3.14 -0.22 -0.15", "In 26 (5 O) 3.17 -0.12 -0.01", "O 78 (In3Zn) 3.21 0.50 -0.08", "O 72 (In4) 3.35 -0.09 -0.20", "O 97 (In3Zn) 3.36 0.00 -0.46", "O 135 (In2Zn) 3.42 0.12 0.20", "O 113 (In2GaZn) 3.57 0.05 0.00", "Zn 66 (4 O) 3.70 0.22 -0.11", "In 25 (5 O) 3.74 0.16 -0.09", "In 4 (5 O) 3.95 -0.35 0.03", "O 127 (In2Ga2) 3.96 0.94 -0.01", "O 74 (In3) 3.99 -0.33 0.09"]}, "initial-state_shifts_in_r²SCAN_of_the_cell's_97_O_other_than_a_hydroxyl's": {"mean_change_from_the_perfect_film_of_the_12_within_4_Å_eV": -0.07, "greatest_eV": {"here": 0.94, "at_the_same_sites_in_the_perfect_film": 0.95}, "number_over_+0.8_eV": {"here": 2, "at_the_same_sites_in_the_perfect_film": 2}}, "rough_addition_to_the_shifts_beside_the_defect_if_it_were_alone,_with_no_background_or_free_carriers,_as_a_point_charge_in_the_film's_calculated_static_permittivity_eV": -0.19, "mean_seconds_for_one_hole_on_16_vCPUs,_with_the_last_two_starting_from_r²SCAN's_orbitals": {"the start in PBEsol": 244, "r²SCAN": 379, "LAK": 546, "HSE06": 2320}, "run_times": ["r²SCAN ground state, with core levels and field gradients, in VASP, 2 runs (168 to 169 atoms): 690 to 852 s each on 16 vCPUs (AMD EPYC).", "single points with a core hole in r²SCAN, then LAK, then HSE06, in VASP, 3 runs (169 atoms): 2,992 to 4,152 s each on 16 vCPUs (AMD EPYC, Intel Xeon).", "LAK ground state, with core levels and field gradients, in VASP (169 atoms): 693 s on 16 vCPUs (Intel Xeon).", "HSE06 ground state, with core levels and field gradients, in VASP (169 atoms): 4,120 s on 16 vCPUs (AMD EPYC)."]}